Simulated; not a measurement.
{"material": "amorphous Si₅₈Al₃₃Sr₉ oxynitride with 50% N", "nominal_atomic_percent": {"Al": 13.77, "N": 29.13, "O": 29.13, "Si": 24.21, "Sr": 3.76}, "how_its_cells_were_made": "The learned potential PET-MAD-S 1.6 cooled 6 melts of about 102 atoms (starting temperature 3600 to 4400 K) at 80 to 97 K/ps, with its pressure corrected to DFT's, to 45% of their starting temperature, and then to 300 K in a few ps. VASP, in r²SCAN+rVV10 without spin, then relaxed each glass's atoms and volume at 0 K. Springs kept the hot anions from pairing. So fast a quench leaves more disorder than a real glass has, and the composition may really crystallise or unmix.", "cell": "Number 4 of 6. One cell's values scatter about the glass's.", "atoms_in_the_cell": {"Al": 14, "N": 28, "O": 28, "Si": 23, "Sr": 3}, "structure": {"method": "A learned potential's quench, last relaxed in r²SCAN+rVV10 by our DFT code.", "cubic_cell_side_angstrom": 10.474, "positions_angstrom": {"Al": [[1.67, 4.1, 6.67], [8.87, 1.34, 6.76], [6.4, 6.3, 4.27], [9.16, 8.23, 2.86], [3.55, 5.88, 4.68], [1.08, 7.23, 3.45], [5.72, 6.22, 7.47], [8.36, 1.82, 9.56], [10.4, 5.9, 7.92], [8.76, 7.63, 9.6], [0.02, 5.01, 1.98], [4.25, 2.32, 0.81], [4.91, 4.51, 9.7], [0.08, 3.83, 9.82]], "N": [[0.63, 5.25, 0.3], [8.71, 8.39, 6.45], [0.15, 7.48, 9.24], [6.06, 8.09, 7.26], [3.88, 1.79, 4.3], [4.13, 6.08, 9.03], [6.32, 4.55, 8.19], [0.79, 3.34, 2.56], [7.23, 0.24, 6.71], [5.43, 7.93, 4.38], [2.79, 8.15, 8.51], [3.22, 3.1, 6.86], [4.15, 6.58, 6.39], [10.34, 8.15, 4.57], [4.06, 2.87, 9.59], [8.3, 9.78, 2.67], [5.01, 4.83, 4.19], [2.65, 4.32, 4.84], [8.67, 4.82, 1.85], [2.82, 7.28, 3.77], [0.4, 3.32, 5.47], [5.76, 2.66, 6.12], [9.59, 5.73, 6.22], [0.73, 2.21, 10.43], [5.17, 1.1, 1.8], [8.35, 3.14, 6.67], [8.73, 3.54, 9.72], [0.09, 7.43, 1.88]], "O": [[0.91, 9.98, 9.59], [4.57, 4.1, 1.29], [4.51, 0.87, 7.7], [8.65, 1.99, 2.81], [8.56, 0.8, 0.47], [0.58, 5.51, 3.65], [0.27, 0.65, 2.1], [9.95, 0.37, 5.7], [9.72, 1.2, 8.39], [7.93, 9.01, 8.94], [1.71, 5.96, 7.19], [2.71, 1.64, 1.71], [2.01, 1.32, 8.23], [8.57, 6.04, 8.78], [2.39, 7.34, 0.51], [8.53, 4.13, 4.31], [3.75, 9.23, 5.6], [6.66, 5.19, 0.0], [4.86, 8.25, 0.16], [0.82, 9.14, 7.03], [6.78, 1.66, 8.81], [8.12, 6.97, 4.04], [6.72, 5.49, 5.97], [3.42, 9.88, 3.11], [6.27, 5.94, 2.37], [6.6, 3.33, 2.73], [0.49, 4.18, 8.13], [8.01, 7.32, 0.74]], "Si": [[3.5, 2.12, 8.21], [6.05, 1.35, 7.36], [6.81, 3.9, 6.62], [7.43, 9.09, 7.36], [0.83, 6.9, 0.4], [3.09, 6.64, 7.73], [8.21, 3.55, 2.85], [9.1, 0.59, 2.0], [1.18, 3.97, 4.08], [3.86, 0.97, 2.84], [9.11, 7.08, 5.37], [3.65, 7.55, 9.96], [7.51, 5.87, 1.26], [3.84, 8.57, 3.97], [1.08, 1.99, 1.61], [7.7, 4.69, 9.21], [1.19, 8.72, 8.59], [5.43, 4.45, 2.63], [10.08, 9.24, 5.9], [4.92, 8.13, 6.03], [9.39, 4.09, 5.71], [4.07, 3.18, 5.29], [0.73, 1.07, 9.21]], "Sr": [[6.49, 9.78, 0.6], [2.16, 0.69, 5.79], [6.64, 0.91, 4.03]]}}, "density": {"method": "The volume that VASP's r²SCAN+rVV10 gave after the learned potential's quench.", "known_error": "It was 4% from the measured density (root mean square) in 45 oxide glasses and dense films.", "g_per_cm3": 3.07}, "thermal_conductivity": {"method": "Calculated by the harmonic theory of Allen and Feldman, in r²SCAN+rVV10 without spin, by our plane-wave PAW DFT code. That relaxed the cell's atoms again at its volume, to 0.003 eV/Å, and found its force constants by perturbation theory, at 500 eV and Γ. They were interpolated to 4×4×4 wavevectors, with the long-ranged forces of the Born charges. A mode's diffusivity sums its couplings to the others by the heat flux, and we gave that sum's delta function a Gaussian's standard deviation of 1.6 meV, which is four spacings of the lower half of the modes. The modes have Bose–Einstein statistics, and the structure is frozen at every temperature. Anharmonicity, the long free paths of sound waves, any electrons' heat and a film's interfaces are left out.", "known_error": "It usually reads low, and it failed its check on films. For about 55 bulk oxide glasses at room temperature, it gave a median 0.8 of the measured value, and 0.65 to 1.1 for eight in ten. About a quarter of those were measured as diffusivities, which we multiplied by our own heat capacities. For 19 oxide and nitride films the median was 0.8 too, but that range was 0.5 to 1.6, and it predicted the changes between one laboratory's films no better than assuming none. In–Zn and In–Ga–Zn oxides read 0.45 to 0.75, and no oxide of Hf or Zr could be checked. Other temperatures are nearly unchecked, and the cold values can be much lower still, as Si₃N₄'s was at 100 K.", "at_300_k_w_per_m_k": 1.09, "along_x_y_and_z_at_300_k_w_per_m_k": [1.14, 1.03, 1.11], "by_temperature_w_per_m_k": {"100 K": 0.425, "150 K": 0.668, "200 K": 0.853, "250 K": 0.991, "300 K": 1.09, "400 K": 1.23, "500 K": 1.32, "600 K": 1.37}}, "dielectric_response": {"method": "Perturbation theory in r²SCAN+rVV10 by our DFT code, on a shifted 2×2×2 mesh, with the ions' part from the harmonic modes at Γ. One soft mode can dominate that part in a cell.", "known_error": "These weren't themselves checked against measurements. In 356 oxide cells both constants were a median 2% above those of a method in VASP, whose static constant erred by about 25% against measured oxides. That one was 1.6 to 1.8 times too high for five of nine films with much La or Zr, and only 0.4 to 0.6 of the four highest measured constants, those of Nb₂O₅, SrTa₂O₆, LaLuO₃ and a bismuth borate.", "electronic_dielectric_constant": 3.29, "static_dielectric_constant": 8.4, "mean_born_charges_e": {"Al": 2.72, "N": -2.26, "O": -1.95, "Si": 3.13, "Sr": 2.53}}, "run_times": ["r²SCAN+rVV10 relaxation, perturbation theory with a field and Allen–Feldman sums in our DFT code (96 atoms): 396 s on 16 vCPUs (AMD EPYC)."]}